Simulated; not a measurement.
{"material": "amorphous Mg₀.₆Al₀.₄O₁.₂ on Si", "family": "amorphous insulators on silicon, germanium and other cubic channels", "design": {"channel": "Si", "host": "Mg", "guest": "Al", "share": 0.4, "nitrogen": 0}, "what": "band alignment of amorphous Mg₀.₆Al₀.₄O₁.₂ and Si(001), as the mean of 10 stacks", "method": "A stack is periodic, with two abrupt interfaces on Si(001), and has no native oxide, interlayer, hydrogen or fixed charge. The insulator has just enough extra anions to take the electrons of the faces' cut bonds. The insulator was melted and quenched between the faces by the learned potential PET-MAD, with every mass set to 25 u, under restraints that keep the channel whole, its back bonds free of anions, the anions apart and the film unpolarised. Then r²SCAN relaxed it for up to about eight steps at one k-point, with the channel's inner planes held, and lined up the two sides by the potentials at their atoms. The insulator's edges are medians over 6 cells of the glass alone, which PET-MAD quenched and r²SCAN relaxed. They are from PBE0 with 1/ε∞ of exact exchange, in one snapshot of PET-MAD's zero-point and 300 K vibrations. The channel's edges are HSE06's at r²SCAN's lattice, with the valence edge raised as spin–orbit coupling raises r²SCAN's. The code is our DFT code, but for the channel's lattice and spin–orbit shift and the glass's ε∞, which are VASP's. The optical permittivity is from r²SCAN in VASP.", "check_against_measurements": {"summary": "This method failed its check, against internal photoemission from one group on 12 channels and photoemission from seven groups on silicon. Between channels, a change in the insulator's conduction edge over the channel's valence edge was 0.68 eV off (root mean square), where 0.5 was allowed and predicting no change gives 0.70. A change of insulator was 0.69 eV off for electrons, against 0.64, and 0.87 for holes, against 0.92. Without silica, both were about twice as far off as predicting no change. Against internal photoemission, the conduction edges of insulators other than silica lay 0.5 eV too low on silicon, on average, and 0.5 eV too high on germanium. Barriers for holes were 0.7 eV too high on average, and Al₂O₃'s and HfO₂'s on silicon 0.9 to 2.3 eV too high. Nine of the alloy channels weren't compared, SiGe among them. The channel's gap, which the barrier for electrons subtracts, is unchecked, as are the density, the permittivity and the bonds.", "properties": {}}, "caveats": ["The potential feels no long-range field, and it sets where the ions near the interface end up, and so the interface's dipole. Melting eight pairs again in r²SCAN moved their mean barriers by up to 0.7 eV, and the standard errors leave that out.", "A stack has a gap if r²SCAN gives it over 0.3 eV at its one k-point. The others are averaged in, and the mean is unsound if they are the majority.", "By our own rule, a cell is partly crystallised if its cations' strongest Bragg peak is over half a perfect crystal's. Glassy ones have 0.15 to 0.4 of it, and some lie between.", "The hybrid's gaps of these glasses can miss those of real films by about 2 eV either way. Silica's is 9.9 eV against a measured 8.9 (Afanas'ev and Stesmans, 2000)."], "against_photoemission": "This very pair wasn't compared. In the check's MgO on Si, the insulator's conduction edge over the channel's valence edge is 0.80 eV below one group's measured value, and the barrier for holes is 0.31 eV above what follows from that group's gap of the insulator. This design may miss by another amount.", "percent_of_stacks_with_a_gap": 90.0, "channel_gap_ev": 1.117, "values": {"electron_barrier_ev": 1.496, "hole_barrier_ev": 3.786, "insulator_gap_ev": 6.399, "density_g_cm3": 2.823, "optical_permittivity": 2.707}, "standard_errors_of_sampling": {"electron_barrier_ev": 0.142, "hole_barrier_ev": 0.165, "insulator_gap_ev": 0.098, "density_g_cm3": 0.026, "optical_permittivity": 0.017}, "standard_deviation_between_stacks_ev": 0.433, "with_the_glass_edges_from": {"r2scan": {"electron_barrier_ev": 0.749, "hole_barrier_ev": 1.87}, "hse06": {"electron_barrier_ev": 0.942, "hole_barrier_ev": 2.709}, "dielectric_dependent_pbe0_at_rest": {"electron_barrier_ev": 1.604, "hole_barrier_ev": 3.956}}, "partly_crystallised_but_counted_with_the_rest": {"stacks": "0 of 10", "cells_of_the_glass": "0 of 6"}, "definitions": "The barrier for holes is the channel's valence edge less the insulator's, and that for electrons is the insulator's conduction edge less the channel's. By our own rule, the glass's valence edge passes over one filled level for every 20 anions, which in oxides usually puts it 0.2 to 0.7 eV under the highest, and with nitrogen can put it further. Its conduction edge passes over up to as many empty levels that are spread over fewer than ten atoms.", "run_times": ["r²SCAN and HSE06 on the channel's crystal in our DFT code (8 atoms): 26 s on 16 vCPUs (Intel Xeon).", "melt, quench and vibrations of the glass with PET-MAD, 6 runs (132 atoms): 1,480 to 3,333 s each on 4 vCPUs (AMD EPYC, Intel Xeon).", "r²SCAN relaxation of the glass in our DFT code, 6 runs (132 atoms): 103 to 296 s each on 16 vCPUs (AMD EPYC).", "levels of the glass in our DFT code, once with HSE06 and twice with dielectric-dependent PBE0, 6 runs (132 atoms): 271 to 443 s each on 16 vCPUs (AMD EPYC).", "melt and quench of the insulator on the channel with PET-MAD, 10 runs (247 atoms): 664 to 3,543 s each on 16 vCPUs (AMD EPYC, Intel Xeon).", "r²SCAN relaxation of the stack in our DFT code, 10 runs (247 atoms): 98 to 469 s each on 16 vCPUs (AMD EPYC, Intel Xeon)."]}